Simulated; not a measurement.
{"formula": "Ca3ZrSi2O9", "space_group": "P2_1/c", "property": "the electronic and static permittivities, Born charges and optical vibrations at Γ", "method": {"name": "the dielectric response, starting from the crystal as relaxed in RPBE", "program": "our DFT code", "run_in": "RPBE", "as_run": ["Our DFT code calculated the response to a field and the vibrations at Γ by perturbation theory in RPBE, for the relaxed crystal."], "by_quantity": ["birefringence: RPBE, of the electrons alone, at long wavelengths; in size", "refractive index: RPBE, of the electrons alone, at long wavelengths"], "in_general": "Perturbation theory gives the electronic permittivity and, except in most magnets, the Born charges. Where it can't take the ground state's functional, another stands in. Harmonic vibrations give the ions' part. Against measurements, r²SCAN's electronic permittivity was typically 5% off (HSE06's 2%), at worst 31% high or 66% low, and the top frequency 3%. Across 120 crystals, r²SCAN's static permittivity was typically 4% off below 20, and 21% above. Our DFT code gives the electrons' response and force constants. A repeat uses VASP. Our own scripts take slopes where runs give only forces or Berry phases, impose symmetry and sum rules, find the modes, and apply Gonze and Lee's formulas."}, "notes": ["Our DFT code calculated the response to a field and the vibrations at Γ by perturbation theory in RPBE, for the relaxed crystal."], "structure": {"cell": {"a": 7.511, "b": 10.423, "c": 10.628, "beta": 91.31}, "sites": [["Ca", "4e", 0.1189, 0.1742, 0.0882], ["Ca", "4e", 0.363, 0.0768, 0.3858], ["Ca", "4e", 0.3716, 0.6965, 0.4026], ["Zr", "4e", 0.1239, 0.5604, 0.1154], ["Si", "4e", 0.1672, 0.6252, 0.6817], ["Si", "4e", 0.4028, 0.1371, 0.8095], ["O", "4e", 0.0846, 0.0015, 0.2514], ["O", "4e", 0.0935, 0.1097, 0.5096], ["O", "4e", 0.1089, 0.7348, 0.2409], ["O", "4e", 0.1411, 0.6209, 0.53], ["O", "4e", 0.3048, 0.4956, 0.2625], ["O", "4e", 0.3395, 0.6059, 0.0174], ["O", "4e", 0.3584, 0.2338, 0.2256], ["O", "4e", 0.3802, 0.1688, 0.9583], ["O", "4e", 0.3831, 0.6059, 0.725]], "relaxed_in": "RPBE", "starting_structure": "a measured one from the Crystallography Open Database"}, "values": {"electronic_permittivity": 3.24, "static_permittivity": 14.1, "refractive_index": 1.8, "birefringence": 0.035, "lowest_optical_vibration_at_Γ_in_cm⁻¹": 75, "highest_vibration_at_Γ_without_the_longitudinal_shift_in_cm⁻¹": 982, "highest_vibration_at_Γ_with_the_longitudinal_shift_in_cm⁻¹": 1027}, "notes_on_the_results": {"notes": ["Electronic permittivity ε∞, with the ions held: 3.17 along b, and from 3.24 to 3.30 in the plane of a and c, with a mean of 3.24. Well below the gap and above the vibrations, the mean gives a refractive index of 1.800, and the birefringence is 0.035.", "Born charges in e, as means over directions, with their range over an element's sites: Ca +2.39 to +2.54, Zr +4.74, Si +3.10, O −2.23 to −1.87.", "Static permittivity, with the ions free and the cell held: 13.3 along b, and from 12.8 to 16.3 in the plane of a and c, with a mean of 14.1. Of the 10.9 that the ions add to the mean, 1.69 comes from the vibration at 87 cm⁻¹ (kinetic energy 51% O, 34% Ca and 10% Si). The polar vibrations' mean frequency, weighted by what each adds and taken over inverse squares, is 152 cm⁻¹.", "Optical vibrations at Γ, without the longitudinal shift, run from 75 to 982 cm⁻¹, and number 177. The lowest one's kinetic energy is 38% O, 38% Ca and 20% Zr, and the highest one's 57% O and 42% Si. With the field that a long polar wave brings, the highest frequency in any direction is 1027 cm⁻¹."]}, "run_times": {"this_calculation": ["Our DFT code, RPBE DFPT Γ-point phonons, permittivity and Born charges with their ground state (60 atoms, 12 k-points, further k-points of its own for the field's response): 5.8 min on 16 vCPUs (Intel Xeon)."]}}